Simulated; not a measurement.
{"series": "Responses to fields and strains: Fluorite oxides with 2 uncompensated anion vacancies, in a cell of 32 formula units, as a (111) film at 0% strain", "what_changes": "the host", "about": "These values are gathered from the members' own records, and the series may have further members that aren't given here. A pair of members is compared in the methods that have both. The methods disagree on it if two put it in opposite orders, each by more than any stated margin, and it's otherwise too close to tell if one is within that margin. Signs are counted likewise. A percentage is null where the mean size is within the margin. Agreement between methods doesn't show that they're right.", "quantities": [{"quantity": "the polar phase's static permittivity normal to the film", "methods_and_checks": ["DFT, for one domain at 0 K, from structures that the learned potential PET-MAD proposed. Each functional has its own relaxations. Against measurements, the static permittivity of stress-free cells in r²SCAN+rVV10 had errors of −31 to +145% (8 values) in HfO2 and its alloys and −11 to +27% (6 values) in ZrO2 and its alloys."], "members": [{"member": "Hf0.5Zr0.5O2", "r²SCAN+rVV10": 22.9, "r²SCAN": 23.6, "PBEsol": 24.2, "LDA": 22.7}, {"member": "HfO2", "r²SCAN+rVV10": 21.1, "r²SCAN": 21.8, "PBEsol": 22.5, "LDA": 21.4}, {"member": "ZrO2", "r²SCAN+rVV10": 25.2, "r²SCAN": 25.9, "PBEsol": 26.5, "LDA": 24.8}], "agreement": {"margin": 0.2, "all methods": {"on_each_member's_sign": {"agree": 3, "disagree": 0}, "on_each_pair's_order": {"agree": 3, "disagree": 0}}, "r²SCAN against r²SCAN+rVV10": {"on_each_member's_sign": {"agree": 3, "disagree": 0}, "on_each_pair's_order": {"agree": 3, "disagree": 0}, "mean_difference": 0.7, "mean_absolute_difference_as_percent_of_the_mean_size": 3.0, "mean_absolute_difference_in_changes_between_members_as_percent_of_their_mean_size": 0.0}, "PBEsol against r²SCAN+rVV10": {"on_each_member's_sign": {"agree": 3, "disagree": 0}, "on_each_pair's_order": {"agree": 3, "disagree": 0}, "mean_difference": 1.33, "mean_absolute_difference_as_percent_of_the_mean_size": 5.8, "mean_absolute_difference_in_changes_between_members_as_percent_of_their_mean_size": 2.4}, "LDA against r²SCAN+rVV10": {"on_each_member's_sign": {"agree": 3, "disagree": 0}, "on_each_pair's_order": {"agree": 3, "disagree": 0}, "mean_difference": -0.1, "mean_absolute_difference_as_percent_of_the_mean_size": 1.3, "mean_absolute_difference_in_changes_between_members_as_percent_of_their_mean_size": 17.1}}}, {"quantity": "the polar phase's e33, in C/m²", "methods_and_checks": ["DFT, for one domain at 0 K, from structures that the learned potential PET-MAD proposed. Each functional has its own relaxations. Signs are for an axis along the polarisation, as counted from the fluorite structure. This quantity wasn't checked against measurements in HfO2 or ZrO2."], "members": [{"member": "Hf0.5Zr0.5O2", "r²SCAN+rVV10": -1.85, "r²SCAN": -1.67, "PBEsol": -1.77, "LDA": -1.98}, {"member": "HfO2", "r²SCAN+rVV10": -1.65, "r²SCAN": -1.49, "PBEsol": -1.59, "LDA": -1.76}, {"member": "ZrO2", "r²SCAN+rVV10": -2.02, "r²SCAN": -1.81, "PBEsol": -1.92, "LDA": -2.17}], "agreement": {"margin": 0.015, "all methods": {"on_each_member's_sign": {"agree": 3, "disagree": 0}, "on_each_pair's_order": {"agree": 3, "disagree": 0}}, "r²SCAN against r²SCAN+rVV10": {"on_each_member's_sign": {"agree": 3, "disagree": 0}, "on_each_pair's_order": {"agree": 3, "disagree": 0}, "mean_difference": 0.183, "mean_absolute_difference_as_percent_of_the_mean_size": 10.0, "mean_absolute_difference_in_changes_between_members_as_percent_of_their_mean_size": 13.5}, "PBEsol against r²SCAN+rVV10": {"on_each_member's_sign": {"agree": 3, "disagree": 0}, "on_each_pair's_order": {"agree": 3, "disagree": 0}, "mean_difference": 0.08, "mean_absolute_difference_as_percent_of_the_mean_size": 4.3, "mean_absolute_difference_in_changes_between_members_as_percent_of_their_mean_size": 10.8}, "LDA against r²SCAN+rVV10": {"on_each_member's_sign": {"agree": 3, "disagree": 0}, "on_each_pair's_order": {"agree": 3, "disagree": 0}, "mean_difference": -0.13, "mean_absolute_difference_as_percent_of_the_mean_size": 7.1, "mean_absolute_difference_in_changes_between_members_as_percent_of_their_mean_size": 10.8}}}, {"quantity": "the polar phase's d33 with its plane clamped, in pm/V", "methods_and_checks": ["DFT, for one domain at 0 K, from structures that the learned potential PET-MAD proposed. Each functional has its own relaxations. Signs are for an axis along the polarisation, as counted from the fluorite structure. This quantity wasn't checked against measurements in HfO2 or ZrO2."], "members": [{"member": "Hf0.5Zr0.5O2", "r²SCAN+rVV10": -2.65, "r²SCAN": -2.76, "PBEsol": -2.48, "LDA": -2.29}, {"member": "HfO2", "r²SCAN+rVV10": -1.68, "r²SCAN": -1.77, "PBEsol": -1.64, "LDA": -1.45}, {"member": "ZrO2", "r²SCAN+rVV10": -2.19, "r²SCAN": -2.22, "PBEsol": -2.04, "LDA": -1.91}], "agreement": {"margin": 0.05, "all methods": {"on_each_member's_sign": {"agree": 3, "disagree": 0}, "on_each_pair's_order": {"agree": 3, "disagree": 0}}, "r²SCAN against r²SCAN+rVV10": {"on_each_member's_sign": {"agree": 3, "disagree": 0}, "on_each_pair's_order": {"agree": 3, "disagree": 0}, "mean_difference": -0.0767, "mean_absolute_difference_as_percent_of_the_mean_size": 3.5, "mean_absolute_difference_in_changes_between_members_as_percent_of_their_mean_size": 8.2}, "PBEsol against r²SCAN+rVV10": {"on_each_member's_sign": {"agree": 3, "disagree": 0}, "on_each_pair's_order": {"agree": 3, "disagree": 0}, "mean_difference": 0.12, "mean_absolute_difference_as_percent_of_the_mean_size": 5.5, "mean_absolute_difference_in_changes_between_members_as_percent_of_their_mean_size": 13.4}, "LDA against r²SCAN+rVV10": {"on_each_member's_sign": {"agree": 3, "disagree": 0}, "on_each_pair's_order": {"agree": 3, "disagree": 0}, "mean_difference": 0.29, "mean_absolute_difference_as_percent_of_the_mean_size": 13.3, "mean_absolute_difference_in_changes_between_members_as_percent_of_their_mean_size": 13.4}}}, {"quantity": "the tetragonal phase's static permittivity normal to the film, with its fourfold axis at about 55° to the film's normal", "methods_and_checks": ["DFT, for one domain at 0 K, from structures that the learned potential PET-MAD proposed. Each functional has its own relaxations. Against measurements, the static permittivity of stress-free cells in r²SCAN+rVV10 had errors of −31 to +145% (8 values) in HfO2 and its alloys and −11 to +27% (6 values) in ZrO2 and its alloys."], "members": [{"member": "Hf0.5Zr0.5O2", "r²SCAN+rVV10": 66.8, "r²SCAN": 85.6, "PBEsol": 70.0, "LDA": 50.6}, {"member": "HfO2", "note": "In r²SCAN the tetragonal cell has distorted with the cell's own period, and only 42% of the Hf and Zr that could have eight bonds keep them. That can halve its permittivity. The other methods are in a less distorted form.", "r²SCAN+rVV10": 51.7, "r²SCAN": 31.5, "PBEsol": 48.5, "LDA": 70.2}, {"member": "ZrO2", "r²SCAN+rVV10": 50.6, "r²SCAN": 57.3, "PBEsol": 53.6, "LDA": 42.1}], "agreement": {"margin": 0.5, "all methods": {"on_each_member's_sign": {"agree": 3, "disagree": 0}, "on_each_pair's_order": {"agree": 1, "disagree": 2}}, "r²SCAN against r²SCAN+rVV10": {"on_each_member's_sign": {"agree": 3, "disagree": 0}, "on_each_pair's_order": {"agree": 2, "disagree": 1}, "mean_difference": 1.77, "mean_absolute_difference_as_percent_of_the_mean_size": 27.0, "mean_absolute_difference_in_changes_between_members_as_percent_of_their_mean_size": 240.7}, "PBEsol against r²SCAN+rVV10": {"on_each_member's_sign": {"agree": 3, "disagree": 0}, "on_each_pair's_order": {"agree": 2, "disagree": 1}, "mean_difference": 1.0, "mean_absolute_difference_as_percent_of_the_mean_size": 5.6, "mean_absolute_difference_in_changes_between_members_as_percent_of_their_mean_size": 39.5}, "LDA against r²SCAN+rVV10": {"on_each_member's_sign": {"agree": 3, "disagree": 0}, "on_each_pair's_order": {"agree": 2, "disagree": 1}, "mean_difference": -2.07, "mean_absolute_difference_as_percent_of_the_mean_size": 25.5, "mean_absolute_difference_in_changes_between_members_as_percent_of_their_mean_size": 214.2}}}, {"quantity": "the monoclinic phase's static permittivity normal to the film, with its long axis (when stress-free) at about 55° to the film's normal, its twofold axis at about 55° to the film's normal and the normal within its acute angle", "methods_and_checks": ["DFT, for one domain at 0 K, from structures that the learned potential PET-MAD proposed. Each functional has its own relaxations. Against measurements, the static permittivity of stress-free cells in r²SCAN+rVV10 had errors of −31 to +145% (8 values) in HfO2 and its alloys and −11 to +27% (6 values) in ZrO2 and its alloys."], "members": [{"member": "Hf0.5Zr0.5O2", "note": "In every method the monoclinic cell lies 28 to 34% of the way from the pure phase to the tetragonal phase, so its permittivity can be far from an undistorted one's.", "r²SCAN+rVV10": 21.9, "r²SCAN": 21.8, "PBEsol": 22.3, "LDA": 22.5}, {"member": "HfO2", "note": "In every method the monoclinic cell lies 25 to 29% of the way from the pure phase to the tetragonal phase, so its permittivity can be far from an undistorted one's.", "r²SCAN+rVV10": 19.9, "r²SCAN": 20.4, "PBEsol": 20.8, "LDA": 19.8}, {"member": "ZrO2", "note": "In every method the monoclinic cell lies 35 to 44% of the way from the pure phase to the tetragonal phase, so its permittivity can be far from an undistorted one's.", "r²SCAN+rVV10": 24.6, "r²SCAN": 23.2, "PBEsol": 24.0}], "agreement": {"margin": 0.2, "all methods": {"on_each_member's_sign": {"agree": 3, "disagree": 0}, "on_each_pair's_order": {"agree": 3, "disagree": 0}}, "r²SCAN against r²SCAN+rVV10": {"on_each_member's_sign": {"agree": 3, "disagree": 0}, "on_each_pair's_order": {"agree": 3, "disagree": 0}, "mean_difference": -0.333, "mean_absolute_difference_as_percent_of_the_mean_size": 3.0, "mean_absolute_difference_in_changes_between_members_as_percent_of_their_mean_size": 40.4}, "PBEsol against r²SCAN+rVV10": {"on_each_member's_sign": {"agree": 3, "disagree": 0}, "on_each_pair's_order": {"agree": 3, "disagree": 0}, "mean_difference": 0.233, "mean_absolute_difference_as_percent_of_the_mean_size": 2.9, "mean_absolute_difference_in_changes_between_members_as_percent_of_their_mean_size": 31.9}, "LDA against r²SCAN+rVV10": {"on_each_member's_sign": {"agree": 2, "disagree": 0}, "on_each_pair's_order": {"agree": 1, "disagree": 0}, "mean_difference": 0.25, "mean_absolute_difference_as_percent_of_the_mean_size": 1.7, "mean_absolute_difference_in_changes_between_members_as_percent_of_their_mean_size": 35.0}}}]}